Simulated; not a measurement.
{"formula": "Mn2S3", "space_group": "R-3", "property": "electric field gradients and quadrupole couplings", "method": {"name": "r²SCAN", "program": "dft", "known_error": "In our tests on 74 crystals, none a known magnet or with a U, 83 quadrupole couplings lay typically 10% from the measured ones, but small ones can be far off, and in four salts with nearly degenerate d orbitals Fe's Mössbauer splittings were mostly 1.6 to 3 times too large."}, "notes": ["The gradients are for atoms at rest. Vzz is the tensor's principal value of largest size. A coupling is the size of eQVzz/h, for the isotope's tabulated quadrupole moment Q (Stone, IAEA, INDC(NDS)-0833, 2021). A site's number counts its element's sites in the structure's order.", "The remaining notes are on the crystal's structure and ground state.", "Without a U, r²SCAN can turn an insulating sulfide or selenide with moments into a metal, as r²SCAN did GaV₄S₈ in our tests, though most such metals had no gap in HSE06 either.", "r²SCAN can give a metal moments that are too large, or that the real one lacks, and can choose the wrong order.", "r²SCAN's large moments on Mn made several metals' volumes over 5% too large in our tests."], "caution": "Some of these results are doubtful; see the notes after them.", "structure": {"cell": {"a": 6.017, "c": 17.621}, "sites": [["Mn", "3a", 0, 0, 0], ["Mn", "3b", 0, 0, 0.5], ["Mn", "6c", 0, 0, 0.1708], ["S", "18f", 0.0167, 0.3432, 0.7573]], "relaxed_in": "r²SCAN", "starting_structure": "a calculated one from the Alexandria database"}, "values": {"sites": {"Mn1": {"Vzz_1e21_V_per_m2": -1.64, "asymmetry": 0.81, "Vzz_axis": "at 57° to its shortest bond (to S)", "isotope": "55Mn", "quadrupole_coupling_size_MHz": 13.1, "highest_NQR_line_MHz": 3.57}, "Mn2": {"Vzz_1e21_V_per_m2": -0.98, "asymmetry": 0.8, "Vzz_axis": "towards a neighbouring S", "isotope": "55Mn", "quadrupole_coupling_size_MHz": 7.85, "highest_NQR_line_MHz": 2.15}, "Mn3": {"Vzz_1e21_V_per_m2": -0.46, "asymmetry": 0.85, "Vzz_axis": "at 75° to its shortest bond (to S)", "isotope": "55Mn", "quadrupole_coupling_size_MHz": 3.66, "highest_NQR_line_MHz": 0.993}, "S": {"Vzz_1e21_V_per_m2": -4.62, "asymmetry": 0.67, "isotope": "33S", "quadrupole_coupling_size_MHz": 7.76, "highest_NQR_line_MHz": 4.16}}}, "ground_state": {"method": "r²SCAN", "program": "dft", "energy_above_hull_meV_per_atom": 39, "magnetic_order": "antiferromagnetic"}, "notes_on_the_results": {"notes": ["By Löwdin's projections, Mn1's d orbitals hold 5.36 electrons, and dxy + dx²−y² − (dxz + dyz)/2 − dz² is −0.06, with z along the axis of Vzz; Mn2's d orbitals hold 5.35 electrons, and dxy + dx²−y² − (dxz + dyz)/2 − dz² is −0.07, with z along the axis of Vzz; Mn3's d orbitals hold 5.40 electrons, and dxy + dx²−y² − (dxz + dyz)/2 − dz² is −0.01, with z along the axis of Vzz. These counts move charge from anions to cations, so they compare only between sites with like neighbours, and to about 0.03 electron. A positive imbalance makes Vzz more positive, but uneven p orbitals, which aren't counted, often outweigh it.", "At S, a coarser mesh of k-points may change the gradient by up to a quarter, or by 0.04 × 10²¹ V/m² where it is small.", "The gradients are those of the magnetic state, whose order, uneven filling of the orbitals or slight distortion can give a site a gradient or an asymmetry that the structure's symmetry forbids. Where it makes a site's atoms differ, the largest is given. Vzz runs from −4.62 to +3.23 at S. An NQR line leaves out the hyperfine field of that order, which would split it.", "Where the asymmetry is near 1, Vzz's sign and axis say little.", "The remaining notes are on the crystal's structure and ground state.", "In its magnetic order, a distortion strains the crystal by up to 1.2% and shifts atoms by up to 0.04 Å, which is averaged out in the structure that is given."]}, "run_times": {"this_property": ["r²SCAN single point with electric field gradients, 2 runs (20 atoms, spin-polarised): 1.9 min (240 k-points) and 4.7 min (540 k-points) on 16 vCPUs (AMD EPYC).", "r²SCAN single point (20 atoms, 224 k-points, spin-polarised): 2.0 min on 16 vCPUs (AMD EPYC).", "Together these used 2.3 vCPU-hours."]}}